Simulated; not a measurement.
{"formula": "LaAgGa5", "space_group": "P4/mmm", "property": "relaxed structure and formation energy", "method": {"name": "r²SCAN", "program": "dft", "known_error": "On alloys and other crystals with few anions or none in our tests, it missed measured formation enthalpies by 0.05 eV per atom and volumes by 1.5% on average. Its competing phases and elements may have used any of our builds. Put on one zero, their energies agreed within 0.13 meV per atom in nine of ten, but about one magnetic run in fifty ended in another state."}, "notes": ["A learned potential took the relaxation's first steps, and DFT finished it. No distortion of lower symmetry was looked for, except any that an order of spins or orbitals brings, so the crystal may be unstable against one.", "The hull is built from a list of measured and predicted phases of these elements, in the same method. Most of those were relaxed by a learned potential and then loosely by DFT, which in a few left the potential's cell as it was.", "In our tests the cohesive energies of 22 transition metals missed by 0.4 eV per atom on average, and a compound carries its elements' errors in proportion.", "The states at the Fermi level are averaged over about 0.1 eV.", "A label such as Ga1 counts that element's sites, in the structure's order.", "The formation energy is relative to double hcp La, fcc Ag and α-Ga.", "Our list of phases has no other structure of this formula, so none was compared."], "values": {"formation_energy_eV_per_atom": -0.258, "energy_above_hull_meV_per_atom": 167, "cohesive_energy_eV_per_atom": 3.26, "band_gap_eV": 0.0, "states_at_fermi_level_per_eV_per_atom": 0.4, "unenhanced_sommerfeld_coefficient_mJ_per_K2_per_mol_of_atoms": 0.95, "density_g_per_cm3": 6.8, "volume_Å3_per_atom": 20.76, "magnetic_order": "none", "dimensions_of_bonding": 3, "is_polar": false, "nearest_neighbours_Å": {"Ag–Ga": 2.67, "Ga–Ga": 2.81, "La–Ga": 3.1}, "neighbours": {"La": "12 Ga (8 at 3.10 and 4 at 3.21 Å) and 2 Ag at 3.52 Å", "Ag": "8 Ga at 2.67 Å and 2 La at 3.52 Å", "Ga1": "8 Ga at 3.10 Å and 4 La at 3.21 Å [cuboctahedron]", "Ga2": "2 Ag at 2.67 Å, 7 Ga (1 at 2.81, 2 at 3.10 and 4 at 3.21 Å) and 2 La at 3.10 Å"}, "lowest_mixture_of_other_formulas": [{"formula": "LaAgGa6", "space_group": "P4/mmm", "share_of_atoms": 0.762, "formation_energy_eV_per_atom": -0.379, "structure_is_from": "Alexandria"}, {"formula": "LaAgGa3", "space_group": "I-4m2", "share_of_atoms": 0.238, "formation_energy_eV_per_atom": -0.572, "structure_is_by_analogy": true}], "energy_above_that_mixture_meV_per_atom": 167}, "structure": {"cell": {"a": 4.543, "c": 7.038}, "sites": [["La", "1a", 0, 0, 0], ["Ag", "1b", 0, 0, 0.5], ["Ga", "1c", 0.5, 0.5, 0], ["Ga", "4i", 0, 0.5, 0.3002]], "relaxed_in": "r²SCAN", "before_relaxation": {"source": "a guess, made by putting other elements into a known structure and scaling its cell", "space_group": "P4/mmm", "cell": {"a": 4.515, "c": 7.117}, "sites": [["La", "1a", 0, 0, 0], ["Ag", "1b", 0, 0, 0.5], ["Ga", "1c", 0.5, 0.5, 0], ["Ga", "4i", 0, 0.5, 0.2948]]}}, "notes_on_the_results": {"notes": ["No moments survive from a start with parallel spins."]}, "run_times": {"relaxation_and_ground_state": ["The learned potential PET-MAD, first guess at the structure, which DFT may not use (7 atoms): 11 s on 4 vCPUs (AMD EPYC).", "r²SCAN single point, 4 runs (7 atoms): from 6 s (216 k-points, light settings) to 12 s (640 k-points) on 4 vCPUs (AMD EPYC), summing to 35 s.", "r²SCAN relaxation (7 atoms, 256 k-points, 4 steps): 12 s on 4 vCPUs (AMD EPYC).", "r²SCAN single point with band energies (7 atoms, 294 k-points, bands at 157 k-points): 11 s on 4 vCPUs (AMD EPYC).", "Together these used 4.6 vCPU-minutes."]}}